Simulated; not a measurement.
{"material": "amorphous Sb₂₃Te₃₉Se₃₈", "nominal_atomic_percent": {"Sb": 23.0, "Se": 38.0, "Te": 39.0}, "how_its_cells_were_made": "A learned potential (a NEP) cooled 6 melts of about 100 atoms (starting temperature 1200 K) at 0.7 to 2.1 K/ps, under 0.3 GPa, and another, PET-MAD, annealed them. VASP, in r²SCAN+rVV10 without spin, then relaxed each glass's atoms and volume at 0 K. The melts were cooled under a load, which was chosen to bring six trial glasses near their measured densities. So fast a quench leaves more disorder than a real glass has, and the composition may really crystallise or unmix.", "cell": "Number 4 of 6. One cell's values scatter about the glass's.", "atoms_in_the_cell": {"Sb": 24, "Se": 39, "Te": 40}, "structure": {"method": "A learned potential's quench, last relaxed in r²SCAN+rVV10 by our DFT code.", "cubic_cell_side_angstrom": 14.967, "positions_angstrom": {"Sb": [[1.18, 4.87, 9.5], [7.07, 5.94, 1.35], [1.67, 9.64, 1.04], [14.77, 12.73, 12.05], [2.44, 0.02, 6.71], [13.41, 8.22, 11.64], [4.62, 1.45, 13.55], [9.79, 4.54, 10.38], [13.62, 13.87, 2.31], [1.1, 11.66, 8.21], [7.48, 3.7, 4.66], [4.55, 12.1, 1.41], [2.69, 1.07, 10.26], [2.2, 9.05, 11.37], [0.95, 0.15, 14.41], [0.95, 11.45, 4.34], [6.37, 2.27, 8.16], [7.76, 14.82, 1.18], [7.16, 13.43, 11.09], [13.4, 3.28, 11.52], [8.11, 11.43, 14.36], [10.64, 1.99, 0.88], [3.95, 3.67, 2.39], [11.13, 5.64, 14.12]], "Se": [[6.4, 3.4, 1.52], [7.62, 6.21, 3.99], [9.24, 1.14, 2.93], [2.12, 4.11, 11.78], [10.17, 4.57, 1.37], [9.0, 10.04, 4.17], [1.96, 2.98, 7.9], [3.34, 10.41, 3.04], [11.03, 2.35, 7.54], [7.16, 1.85, 10.58], [0.73, 14.25, 8.73], [14.47, 10.2, 2.42], [3.57, 14.44, 12.27], [8.96, 4.82, 12.84], [12.88, 12.85, 13.85], [7.49, 10.78, 10.95], [0.11, 10.01, 12.73], [6.36, 13.29, 13.67], [13.15, 12.49, 9.98], [11.04, 2.07, 11.41], [13.8, 12.07, 5.97], [14.21, 1.18, 1.17], [1.04, 13.82, 3.22], [2.85, 12.4, 6.31], [3.78, 9.3, 6.78], [8.04, 0.91, 6.72], [0.01, 6.46, 12.81], [6.38, 10.23, 0.97], [14.53, 8.26, 9.29], [8.72, 1.32, 14.19], [2.18, 11.81, 14.76], [2.72, 6.77, 8.76], [12.26, 0.13, 4.23], [12.18, 5.51, 10.67], [12.76, 3.49, 14.02], [2.39, 2.35, 14.6], [9.48, 12.87, 1.09], [4.35, 14.87, 8.54], [14.57, 0.59, 12.26]], "Te": [[9.04, 7.46, 10.39], [4.6, 3.12, 11.1], [12.7, 8.89, 5.65], [11.64, 10.57, 13.95], [10.83, 0.56, 9.35], [3.35, 5.88, 14.58], [14.87, 4.94, 1.58], [10.27, 12.56, 7.14], [0.54, 2.92, 3.84], [5.14, 5.8, 8.16], [11.5, 9.31, 1.57], [6.09, 8.15, 12.15], [6.34, 12.82, 3.74], [0.62, 6.86, 3.52], [10.84, 7.1, 4.69], [6.87, 10.39, 8.46], [5.78, 5.6, 13.37], [6.54, 10.26, 5.03], [13.98, 7.33, 0.11], [13.87, 14.61, 6.19], [3.16, 11.4, 10.15], [7.95, 4.65, 7.32], [13.62, 2.55, 7.84], [13.38, 5.22, 7.15], [4.13, 9.6, 13.41], [3.75, 0.78, 2.11], [11.96, 8.72, 8.33], [5.18, 7.4, 5.82], [4.4, 6.84, 2.06], [5.07, 0.34, 4.6], [9.48, 8.21, 0.1], [9.85, 13.63, 12.06], [8.92, 8.49, 7.83], [4.64, 3.41, 5.19], [1.32, 8.87, 6.12], [10.96, 11.4, 10.73], [7.67, 13.37, 7.58], [10.12, 12.34, 4.4], [12.2, 4.66, 4.72], [1.37, 4.96, 5.44]]}}, "density": {"method": "The volume that VASP's r²SCAN+rVV10 gave after the learned potential's quench.", "known_error": "It was about 4% under the measured density in 32 chalcogenide glasses and films.", "g_per_cm3": 5.5}, "thermal_conductivity": {"method": "Calculated by the harmonic theory of Allen and Feldman, in r²SCAN+rVV10 without spin, by our plane-wave PAW DFT code. That relaxed the cell's atoms again at its volume, to 0.003 eV/Å, and found its force constants by perturbation theory, at 300 eV and Γ. They were interpolated to 4×4×4 wavevectors. The long-ranged forces of the Born charges are left out in this cell, where the filled and empty levels at that k-point, which may be a defect's, lie within 0.5 eV, and the levels there are smeared by 0.05 eV. A mode's diffusivity sums its couplings to the others by the heat flux, and we gave that sum's delta function a Gaussian's standard deviation of 0.28 meV, which is four spacings of the lower half of the modes. The modes have Bose–Einstein statistics, and the structure is frozen at every temperature. Anharmonicity, the long free paths of sound waves, any electrons' heat and a film's interfaces are left out.", "known_error": "It usually reads low, and it failed its check on changes. For about 35 chalcogenide glasses and films at room temperature, it gave a median of about 0.75 of the measured value, and 0.6 to 1.15 for eight in ten. Most bulk selenides read about 0.7, as did Ge₂Sb₂Te₅, the best-measured film, while one laboratory's films and two Te-rich glasses mostly read high. It followed the changes among bulk Ge–Ga–Se glasses, but among like tellurides it did worse than assuming none. Other temperatures are unchecked, and many such glasses soften or crystallise below 600 K.", "cautions": ["Some of these results are doubtful; see the notes after them."], "at_300_k_w_per_m_k": 0.152, "along_x_y_and_z_at_300_k_w_per_m_k": [0.129, 0.179, 0.148], "by_temperature_w_per_m_k": {"100 K": 0.142, "150 K": 0.148, "200 K": 0.15, "250 K": 0.151, "300 K": 0.152, "400 K": 0.152, "500 K": 0.153, "600 K": 0.153}, "notes_on_the_results": {"cautions": ["In this cell, some interpolated modes away from Γ are imaginary, and are left out.", "In this cell, halving or doubling the Gaussian changes the value at 300 K by 28%.", "In this cell, halving or doubling the Gaussian changes the value at 100 K by 30%."]}}, "notes_on_the_results": {"remarks": ["1 of the 6 melts showed Bragg peaks at first, and ended amorphous only when cooled again, faster."]}, "run_times": ["r²SCAN+rVV10 relaxation, perturbation theory and Allen–Feldman sums in our DFT code (103 atoms): 3,538 s on 16 vCPUs (AMD EPYC)."]}